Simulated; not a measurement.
{"formula": "CaAl2Si2O7(OH)2·H2O", "space_group": "Cmcm", "property": "relaxed structure and formation energy", "method": {"name": "r²SCAN", "program": "dft", "known_error": "On oxides and halides in our tests, it missed measured formation enthalpies by 0.07 eV per atom and volumes by 1% on average. Its competing phases and elements may have used any of our builds. Put on one zero, their energies agreed within 0.13 meV per atom in nine of ten, but about one magnetic run in fifty ended in another state."}, "notes": ["A learned potential took the relaxation's first steps, and DFT finished it. No distortion of lower symmetry was looked for, except any that an order of spins or orbitals brings, so the crystal may be unstable against one.", "The hull is built from a list of measured and predicted phases of these elements, in the same method. Most of those were relaxed by a learned potential and then loosely by DFT, which in a few left the potential's cell as it was.", "The formation energy leaves out zero-point energy, which matters with so much hydrogen.", "A label such as H1 counts that element's sites, in the structure's order.", "The gap in r²SCAN is typically 20 to 30% too narrow, by our tests."], "structure": {"cell": {"a": 5.823, "b": 8.824, "c": 13.136}, "sites": [["Ca", "4c", 0, 0.1656, 0.25], ["Al", "8d", 0.25, 0.25, 0], ["H", "8f", 0, 0.0348, 0.5644], ["H", "8f", 0, 0.1645, 0.6882], ["Si", "8f", 0, 0.4826, 0.6327], ["O", "4c", 0, 0.4502, 0.25], ["O", "4c", 0, 0.8962, 0.25], ["O", "8f", 0, 0.1427, 0.552], ["O", "8f", 0, 0.3602, 0.0652], ["O", "16h", 0.2293, 0.3819, 0.6153]], "relaxed_in": "r²SCAN", "before_relaxation": {"source": "a measured one from the Crystallography Open Database", "space_group": "Cmcm", "cell": {"a": 5.85, "b": 8.79, "c": 13.122}, "sites": [["Ca", "4c", 0, 0.1667, 0.25], ["Al", "8d", 0.25, 0.25, 0], ["H", "8f", 0, 0.0383, 0.561], ["H", "8f", 0, 0.1623, 0.6886], ["Si", "8f", 0, 0.4807, 0.6328], ["O", "4c", 0, 0.4504, 0.25], ["O", "4c", 0, 0.8899, 0.25], ["O", "8f", 0, 0.1382, 0.5477], ["O", "8f", 0, 0.3629, 0.0648], ["O", "16h", 0.2273, 0.3785, 0.617]]}}, "values": {"formation_energy_eV_per_atom": -2.564, "energy_above_hull_meV_per_atom": 0, "cohesive_energy_eV_per_atom": 5.53, "band_gap_eV": 6.08, "gap_is_direct": true, "least_direct_gap_eV": 6.08, "density_g_per_cm3": 3.09, "volume_Å3_per_atom": 8.88, "magnetic_order": "none", "dimensions_of_bonding": 3, "is_polar": false, "nearest_neighbours_Å": {"H–O": 0.97, "Si–O": 1.62, "Al–O": 1.87, "Ca–O": 2.38}, "neighbours": {"Ca": "8 O (6 at 2.38 to 2.51 and 2 at 2.97 Å) [4 more O at 3.48 to 3.55 Å]", "Al": "6 O (2 at 1.87, 2 at 1.91 and 2 at 1.95 Å) [AlO₆ octahedron, angles 80 to 100°]", "H1": "1 O at 0.97 Å, facing 2 O at 2.18 Å (O–H···O 131°)", "H2": "1 O at 0.97 Å, facing 1 O at 1.80 Å (O–H···O 140°)", "Si": "4 O (2 at 1.62 and 2 at 1.65 Å) [SiO₄ tetrahedron, angles 102 to 113°]", "O1": "2 Si at 1.65 Å (138° apart) and 1 Ca at 2.51 Å", "O2": "2 H at 0.97 Å (113° apart) and 1 Ca at 2.38 Å", "O3": "1 H at 0.97 Å and 2 Al at 1.87 Å (Al–O–Al 103°)", "O4": "1 Si at 1.65 Å, 2 Al at 1.95 Å and 1 Ca at 2.97 Å", "O5": "1 Si at 1.62 Å, 1 Al at 1.91 Å (Si–O–Al 120°) and 1 Ca at 2.41 Å"}, "shortest_distances_of_other_pairs_Å": {"Al–Al": 2.91, "Al–Si": 3.06, "Si–Si": 3.08, "Ca–Si": 3.47, "Ca–Al": 3.67}, "lowest_mixture_of_other_formulas": [{"formula": "CaAlSiO4(OH)", "space_group": "P2_12_12_1", "share_of_atoms": 0.474, "formation_energy_eV_per_atom": -2.943, "structure_is_from": "the Materials Project"}, {"formula": "Al(OH)3", "space_group": "P2_12_12_1", "share_of_atoms": 0.368, "formation_energy_eV_per_atom": -1.881, "structure_is_from": "the Materials Project"}, {"formula": "SiO2", "space_group": "P3_221", "share_of_atoms": 0.158, "formation_energy_eV_per_atom": -3.021, "structure_is_from": "the Materials Project"}], "energy_above_that_mixture_meV_per_atom": 0}, "measured": ["Measured at 295 K: a = 5.850 Å, b = 8.790 Å and c = 13.122 Å (Kolesov et al., European Journal of Mineralogy, 2007; COD 9010839). The relaxed volume is the same. In the measured cell, the relaxed fractional coordinates put every atom within 0.07 Å of its measured place.", "Measured: density 3.1 g/cm³ (lawsonite, given as specific gravity).", "Measured: density 3.08 g/cm³ (lawsonite).", "Measured: density 3.088 g/cm³ (lawsonite, X-ray).", "Measured: formation enthalpy -4846 kJ/mol for CaAl2Si2O7(OH)2(H2O) (lawsonite, 298 K).", "Measured: formation enthalpy -4859 kJ/mol for CaAl2Si2O7(OH)2(H2O) (lawsonite, 298 K).", "Measured: formation enthalpy -1162.6 kcal/mol for CaAl2Si2O8(H2O)2 (lawsonite).", "Measured: volume 8.88 Å³/atom (295 K, diffraction).", "Measured: volume 8.89 Å³/atom (296 K, diffraction)."], "notes_on_the_results": {"notes": ["Through its 8 O, Ca shares edges with 4 Al and 2 Si, and corners with 4 Si. Through its 6 O, Al shares edges with 2 Ca and 2 Al, and corners with 4 Si. Through its 4 O, Si shares an edge with 1 Ca, and corners with 2 Ca, 4 Al and 1 Si (Si–O–Si 138°).", "The formation energy is relative to fcc Ca, fcc Al, H₂ molecules, diamond Si and O₂ molecules.", "The Al(OH)₃ in the mixture lies 4 meV per atom below a measured form, which is in space group P2_1/c (COD 1200016).", "Another structure of this formula, a measured one (COD 9001707) in space group Pna2_1, lies 3 meV per atom below the crystal, which counts as a tie, and has nearly the same volume.", "The relaxed crystal is itself among the listed phases, one from the Materials Project, and the Materials Project or the COD lists a sample in its space group.", "No moments survive from a start with parallel spins.", "The band gap is direct, at Γ."]}, "run_times": {"relaxation_and_ground_state": ["The learned potential PET-MAD, first guess at the structure, which DFT may not use (38 atoms): 12 s on 4 vCPUs (Intel Xeon).", "r²SCAN single point (38 atoms, 30 k-points, spin-polarised): 21 s on 4 vCPUs (AMD EPYC).", "r²SCAN single point (38 atoms, 147 k-points): 25 s on 16 vCPUs (AMD EPYC).", "r²SCAN relaxation (38 atoms, 30 k-points, 5 steps): 7 s on 16 vCPUs (AMD EPYC).", "r²SCAN single point with band energies (38 atoms, 32 k-points, bands at 58 k-points): 16 s on 16 vCPUs (Intel Xeon).", "r²SCAN single point with band energies (38 atoms, 32 k-points, bands at 4 k-points): 8 s on 4 vCPUs (AMD EPYC).", "Together these used 16 vCPU-minutes."]}}